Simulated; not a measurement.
{"formula": "Y2MgRhO6", "space_group": "P2_1/c", "property": "electric field gradients and quadrupole couplings", "method": {"name": "r²SCAN", "program": "dft", "known_error": "In our tests on 74 crystals, none a known magnet or with a U, 83 quadrupole couplings lay typically 10% from the measured ones, but small ones can be far off, and in four salts with nearly degenerate d orbitals Fe's Mössbauer splittings were mostly 1.6 to 3 times too large."}, "notes": ["The gradients are for atoms at rest. Vzz is the tensor's principal value of largest size. A coupling is the size of eQVzz/h, for the isotope's tabulated quadrupole moment Q (Stone, IAEA, INDC(NDS)-0833, 2021). A site's number counts its element's sites in the structure's order.", "The gradients are those of the magnetic state, whose order, uneven filling of the orbitals or slight distortion can give a site a gradient or an asymmetry that the structure's symmetry forbids. Where it makes a site's atoms differ, the largest is given. An NQR line leaves out the hyperfine field of that order, which would split it.", "The remaining notes are on the crystal's structure and ground state.", "r²SCAN can choose the wrong magnetic order, or give one to a crystal that really has none."], "caution": "The crystal's structure or ground state is in some doubt; see the notes after the results.", "values": {"sites": {"Y": {"Vzz_1e21_V_per_m2": -7.29, "asymmetry": 0.46}, "Mg": {"Vzz_1e21_V_per_m2": 0.59, "asymmetry": 0.56, "Vzz_axis": "towards a neighbouring O", "isotope": "25Mg", "quadrupole_coupling_size_MHz": 2.82, "highest_NQR_line_MHz": 0.801}, "Rh": {"Vzz_1e21_V_per_m2": -17.7, "asymmetry": 0.13}, "O1": {"Vzz_1e21_V_per_m2": 7.4, "asymmetry": 0.32, "isotope": "17O", "quadrupole_coupling_size_MHz": 4.58, "highest_NQR_line_MHz": 1.35}, "O2": {"Vzz_1e21_V_per_m2": 8.24, "asymmetry": 0.35, "isotope": "17O", "quadrupole_coupling_size_MHz": 5.1, "highest_NQR_line_MHz": 1.5}, "O3": {"Vzz_1e21_V_per_m2": 7.76, "asymmetry": 0.52, "isotope": "17O", "quadrupole_coupling_size_MHz": 4.8, "highest_NQR_line_MHz": 1.37}}}, "structure": {"cell": {"a": 5.295, "b": 5.64, "c": 9.279, "beta": 125.14}, "sites": [["Y", "4e", 0.2703, 0.0728, 0.7474], ["Mg", "2a", 0, 0, 0], ["Rh", "2d", 0.5, 0, 0.5], ["O", "4e", 0.1378, 0.0404, 0.2537], ["O", "4e", 0.2491, 0.6952, 0.0597], ["O", "4e", 0.3773, 0.2015, 0.0598]], "relaxed_in": "r²SCAN", "starting_structure": "a calculated one from the Open Quantum Materials Database"}, "ground_state": {"method": "r²SCAN", "program": "dft", "energy_above_hull_meV_per_atom": 20, "magnetic_order": "antiferromagnetic"}, "notes_on_the_results": {"notes": ["The remaining notes are on the crystal's structure and ground state.", "Without a U, the gap in r²SCAN of a compound with moments on an open d shell can be several times too narrow.", "The ground state leaves out spin–orbit coupling, which is strong on Rh, and can change or remove the moments, and with them the order and any gap."]}, "run_times": {"this_property": ["r²SCAN single point with electric field gradients (40 atoms, 210 k-points, spin-polarised): 78 s on 16 vCPUs (AMD EPYC)."]}}